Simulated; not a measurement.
{"formula": "BiB3O6", "space_group": "C2", "property": "the electronic and static permittivities, Born charges and optical vibrations at Γ", "method": {"name": "the dielectric response, starting from the crystal as relaxed in PBEsol", "program": "our DFT code", "run_in": "PBEsol", "as_run": ["Our DFT code calculated the response to a field and the vibrations at Γ by perturbation theory in PBEsol, for the relaxed crystal."], "by_quantity": ["birefringence: PBEsol, of the electrons alone, at long wavelengths; in size", "refractive index: PBEsol, of the electrons alone, at long wavelengths"], "in_general": "Perturbation theory gives the electronic permittivity and, except in most magnets, the Born charges. Where it can't take the ground state's functional, another stands in. Harmonic vibrations give the ions' part. Against measurements, r²SCAN's electronic permittivity was typically 5% off (HSE06's 2%), at worst 31% high or 66% low, and the top frequency 3%. Across 120 crystals, r²SCAN's static permittivity was typically 4% off below 20, and 21% above. Our DFT code gives the electrons' response and force constants. A repeat uses VASP. Our own scripts take slopes where runs give only forces or Berry phases, impose symmetry and sum rules, find the modes, and apply Gonze and Lee's formulas."}, "notes": ["Our DFT code calculated the response to a field and the vibrations at Γ by perturbation theory in PBEsol, for the relaxed crystal."], "structure": {"cell": {"a": 6.98, "b": 5.264, "c": 6.572, "beta": 105.23}, "sites": [["Bi", "2a", 0, 0, 0], ["B", "2b", 0, 0.734, 0.5], ["B", "4c", 0.2504, 0.5731, 0.3053], ["O", "4c", 0.0923, 0.902, 0.6832], ["O", "4c", 0.1521, 0.5739, 0.4556], ["O", "4c", 0.213, 0.7113, 0.1219]], "relaxed_in": "PBEsol", "starting_structure": "a measured one from the Crystallography Open Database"}, "values": {"electronic_permittivity": 3.48, "static_permittivity": 8.4, "refractive_index": 1.865, "birefringence": 0.195, "lowest_optical_vibration_at_Γ_in_cm⁻¹": 123, "highest_vibration_at_Γ_without_the_longitudinal_shift_in_cm⁻¹": 1461, "highest_vibration_at_Γ_with_the_longitudinal_shift_in_cm⁻¹": 1507}, "notes_on_the_results": {"notes": ["Electronic permittivity ε∞, with the ions held: 3.22 along b, and from 3.27 to 3.95 in the plane of a and c, with a mean of 3.48. Well below the gap and above the vibrations, the mean gives a refractive index of 1.865, and the birefringence is 0.195.", "Born charges in e, as means over directions: Bi +4.10 (principal values +3.44, +3.58 and +5.29), B1 +2.83 (principal values +2.57, +2.73 and +3.18), B2 +2.17 (principal values +0.78, +2.67 and +3.05), O1 −2.00 (principal values −2.88, −2.33 and −0.78), O2 −1.73 (principal values −3.05, −1.29 and −0.85), O3 −1.90 (principal values −3.22, −1.84 and −0.65).", "Static permittivity, with the ions free and the cell held: 5.78 along b, and from 7.04 to 12.5 in the plane of a and c, with a mean of 8.44. Of the 4.96 that the ions add to the mean, 1.54 comes from the vibration at 170 cm⁻¹ (kinetic energy 55% O, 34% Bi and 11% B) and 1.23 from that at 132 cm⁻¹ (50% O, 32% Bi and 17% B). The polar vibrations' mean frequency, weighted by what each adds and taken over inverse squares, is 187 cm⁻¹.", "Optical vibrations at Γ, without the longitudinal shift, run from 123 to 1461 cm⁻¹, and number 27. The lowest one's kinetic energy is 88% O, and the highest one's 68% B and 32% O. With the field that a long polar wave brings, the highest frequency in any direction is 1507 cm⁻¹."]}, "run_times": {"this_calculation": ["Our DFT code, PBEsol DFPT Γ-point phonons, permittivity and Born charges with their ground state (10 atoms, 96 k-points, 256-point k-mesh for the field's response in a reduced basis): 79 s on 16 vCPUs (AMD EPYC)."]}}